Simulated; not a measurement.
{"formula": "Mg30CoVO32", "space_group": "P4/mmm", "property": "electric field gradients and quadrupole couplings", "method": {"name": "r²SCAN+U (U = 2.3 eV on Co and 1 eV on V)", "program": "dft", "known_error": "In our tests on 74 crystals, none a known magnet or with a U, 83 quadrupole couplings lay typically 10% from the measured ones, but small ones can be far off, and in four salts with nearly degenerate d orbitals Fe's Mössbauer splittings were mostly 1.6 to 3 times too large."}, "notes": ["The gradients are for atoms at rest. Vzz is the tensor's principal value of largest size. A coupling is the size of eQVzz/h, for the isotope's tabulated quadrupole moment Q (Stone, IAEA, INDC(NDS)-0833, 2021). A site's number counts its element's sites in the structure's order.", "The remaining notes are on the crystal's structure and ground state.", "In our tests on oxides, the gap in r²SCAN with a U missed measured ones by 0.5 eV on average, and was about as often too wide as too narrow.", "r²SCAN+U can choose the wrong magnetic order, or give one to a crystal that really has none."], "caution": "Some of these results are doubtful; see the notes after them.", "structure": {"cell": {"a": 8.424, "c": 8.42}, "sites": [["Mg", "1a", 0, 0, 0], ["Mg", "1b", 0, 0, 0.5], ["Mg", "2e", 0, 0.5, 0.5], ["Mg", "2f", 0, 0.5, 0], ["Mg", "4j", 0.2502, 0.2502, 0], ["Mg", "4k", 0.2496, 0.2496, 0.5], ["Mg", "8s", 0.25, 0, 0.2499], ["Mg", "8t", 0.2494, 0.5, 0.2493], ["Co", "1c", 0.5, 0.5, 0], ["V", "1d", 0.5, 0.5, 0.5], ["O", "2g", 0, 0, 0.25], ["O", "2h", 0.5, 0.5, 0.2479], ["O", "4i", 0, 0.5, 0.2499], ["O", "4l", 0.2496, 0, 0], ["O", "4m", 0.2495, 0, 0.5], ["O", "4n", 0.246, 0.5, 0], ["O", "4o", 0.2457, 0.5, 0.5], ["O", "8r", 0.2504, 0.2504, 0.25]], "relaxed_in": "r²SCAN+U (U = 2.3 eV on Co and 1 eV on V)", "starting_structure": "a calculated one from the Materials Project"}, "values": {"sites": {"Mg1": {"Vzz_1e21_V_per_m2": 0.04, "asymmetry": 0.02, "isotope": "25Mg", "quadrupole_coupling_size_MHz": 0.194, "highest_NQR_line_MHz": 0.058}, "Mg2": {"Vzz_1e21_V_per_m2": 0.036, "asymmetry": 0.01, "isotope": "25Mg", "quadrupole_coupling_size_MHz": 0.176, "highest_NQR_line_MHz": 0.053}, "Mg3": {"Vzz_1e21_V_per_m2": -0.3, "asymmetry": 0.29, "isotope": "25Mg", "quadrupole_coupling_size_MHz": 1.46, "highest_NQR_line_MHz": 0.432}, "Mg4": {"Vzz_1e21_V_per_m2": -0.27, "asymmetry": 0.31, "isotope": "25Mg", "quadrupole_coupling_size_MHz": 1.31, "highest_NQR_line_MHz": 0.387}, "Mg5": {"Vzz_1e21_V_per_m2": 0.083, "asymmetry": 0.19, "isotope": "25Mg", "quadrupole_coupling_size_MHz": 0.401, "highest_NQR_line_MHz": 0.119}, "Mg6": {"Vzz_1e21_V_per_m2": 0.084, "asymmetry": 0.14, "isotope": "25Mg", "quadrupole_coupling_size_MHz": 0.405, "highest_NQR_line_MHz": 0.121}, "Mg7": {"Vzz_1e21_V_per_m2": 0.069, "asymmetry": 0.4, "isotope": "25Mg", "quadrupole_coupling_size_MHz": 0.33, "highest_NQR_line_MHz": 0.096}, "Mg8": {"Vzz_1e21_V_per_m2": -0.096, "asymmetry": 0.45, "isotope": "25Mg", "quadrupole_coupling_size_MHz": 0.461, "highest_NQR_line_MHz": 0.133}, "Co": {"Vzz_1e21_V_per_m2": 9.69, "asymmetry": 0.75, "isotope": "59Co", "quadrupole_coupling_size_MHz": 98.4, "highest_NQR_line_MHz": 19.8}, "V": {"Vzz_1e21_V_per_m2": -0.21, "asymmetry": 0.98, "isotope": "51V", "quadrupole_coupling_size_MHz": 0.266, "highest_NQR_line_MHz": 0.051}, "O1": {"Vzz_1e21_V_per_m2": -0.095, "asymmetry": 0.08, "isotope": "17O", "quadrupole_coupling_size_MHz": 0.059, "highest_NQR_line_MHz": 0.018}, "O2": {"Vzz_1e21_V_per_m2": 2.6, "asymmetry": 0.41, "isotope": "17O", "quadrupole_coupling_size_MHz": 1.61, "highest_NQR_line_MHz": 0.469}, "O3": {"Vzz_1e21_V_per_m2": 0.129, "asymmetry": 0.28, "isotope": "17O", "quadrupole_coupling_size_MHz": 0.08, "highest_NQR_line_MHz": 0.024}, "O4": {"Vzz_1e21_V_per_m2": -0.082, "asymmetry": 0.7, "isotope": "17O", "quadrupole_coupling_size_MHz": 0.051, "highest_NQR_line_MHz": 0.014}, "O5": {"Vzz_1e21_V_per_m2": 0.086, "asymmetry": 0.71, "isotope": "17O", "quadrupole_coupling_size_MHz": 0.053, "highest_NQR_line_MHz": 0.015}, "O6": {"Vzz_1e21_V_per_m2": 1.61, "asymmetry": 0.23, "isotope": "17O", "quadrupole_coupling_size_MHz": 0.994, "highest_NQR_line_MHz": 0.295}, "O7": {"Vzz_1e21_V_per_m2": 1.03, "asymmetry": 0.01, "isotope": "17O", "quadrupole_coupling_size_MHz": 0.636, "highest_NQR_line_MHz": 0.191}, "O8": {"Vzz_1e21_V_per_m2": 0.068, "asymmetry": 0.51, "isotope": "17O", "quadrupole_coupling_size_MHz": 0.042, "highest_NQR_line_MHz": 0.012}}}, "ground_state": {"method": "r²SCAN+U", "program": "dft", "energy_above_hull_meV_per_atom": 18, "magnetic_order": "ferrimagnetic"}, "notes_on_the_results": {"notes": ["By Löwdin's projections, V's d orbitals hold 3.71 electrons, and dxy + dx²−y² − (dxz + dyz)/2 − dz² is −0.01, with z along the axis of Vzz. These counts move charge from anions to cations, so they compare only between sites with like neighbours, and to about 0.03 electron. A positive imbalance makes Vzz more positive, but uneven p orbitals, which aren't counted, often outweigh it.", "The gradients are those of the magnetic state, whose order, uneven filling of the orbitals or slight distortion can give a site a gradient or an asymmetry that the structure's symmetry forbids. Where it makes a site's atoms differ, the largest is given. Vzz runs from +0.06 to +0.08 at Mg5. An NQR line leaves out the hyperfine field of that order, which would split it.", "Where the asymmetry is near 1, Vzz's sign and axis say little.", "The remaining notes are on the crystal's structure and ground state.", "The lowest calculated mixture of competing phases rests on the fitted energy of Co, with which that metal's compounds are usually off by 0.1 eV for each of its atoms, and seldom by over 0.3. Alloys and other metal-rich compounds of Co are left out in r²SCAN+U, and one of them might lower the mixture.", "The electrons with a U may settle in several states, and this is the lowest that a search found in this cell."]}, "run_times": {"this_property": ["r²SCAN+U single point with electric field gradients (64 atoms, 96 k-points, spin-polarised): 4.5 min on 16 vCPUs (Intel Xeon).", "r²SCAN+U single point (64 atoms, 96 k-points, spin-polarised): 5.2 min on 16 vCPUs (Intel Xeon).", "Together these used 2.6 vCPU-hours."]}}